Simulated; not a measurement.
{"formula": "Eu4Bi3", "space_group": "I-43d", "property": "orbital make-up of the electronic states", "method": {"name": "r²SCAN+rVV10, with Löwdin's projections of the states", "program": "our DFT code", "known_error": "In our tests on 61 crystals, our DFT code and VASP agreed within 0.05 eV on a centre and 1 point on a share nine times in ten, but another choice of orbitals often changes a share by 10 to 60% of itself, and typically moves a centre by 0.1 eV, or by 0.3 for an early metal's d and 0.7 for a metal's p."}, "notes": ["Our DFT code projects the states on free atoms' orbitals, made orthogonal by Löwdin's method, and our own script averages over energy, so counts and shares are approximate.", "A shell's centre is the mean energy of the middle 80% of its filled states, over all its element's atoms, and its marks are the means around their 10% and 90% points. Its count includes its share of the bonds, so a formally empty shell has one too.", "Energies are from the Fermi level, and states are counted down to −12 eV, or −17 for Eu 5d, Bi 6s and Bi 6p. A shell may have gaps between its marks, so its centre is a mean and needn't be a level. Weight in a distant band can pull a mark far out, and the centre too.", "Densities of states are of both spins, and are converged to about 5%, except beside narrow peaks and in dips. Those at the Fermi level are averaged over about 0.1 eV, so beside a steep edge they take in its tail.", "The rest of the states lies in shells that aren't named, such as most elements' outer s, or in no orbital, as between the atoms. Most metals' empty p shells aren't projected on, so their neighbours' counts and shares take in part of that weight.", "The d shell of Eu is wide enough to take in part of the neighbours' states, so its weight in the filled states and at the Fermi level can be too high.", "These states are calculated without spin–orbit coupling, which would split Bi 6p and Eu 4f.", "The remaining notes are on the crystal's structure and ground state.", "r²SCAN can make the volume of a compound of divalent Eu 5% too small."], "caution": "The crystal's structure or ground state is in some doubt; see the notes after the results.", "values": {"filled_shells": {"Eu 5d": {"electrons_per_atom": 1.5, "centre_eV": null, "lower_mark_eV": null, "upper_mark_eV": -0.6}, "Eu 4f": {"electrons_per_atom": 6.8, "centre_eV": -0.26, "lower_mark_eV": -0.4, "upper_mark_eV": -0.1}, "Bi 6s": {"electrons_per_atom": 1.5, "centre_eV": -10.18, "lower_mark_eV": -10.4, "upper_mark_eV": -9.9}, "Bi 6p": {"electrons_per_atom": 3.7, "centre_eV": -1.65, "lower_mark_eV": -2.9, "upper_mark_eV": -0.7}}, "states_at_the_fermi_level_per_eV_per_atom": null, "mean_states_per_eV_per_atom_in_ranges_from_the_fermi_level": {"−1.5 to 0 eV": 3.33, "−0.3 to 0 eV": 9.19, "0 to 0.3 eV": 0.46, "0 to 1.5 eV": 0.36}, "shares_at_the_fermi_level_percent": {"Eu 4f": 78, "Bi 6p": 12, "Eu 5d": 9, "the rest": 1}, "states_at_the_fermi_level_per_eV_per_atom_of_its_element": null}, "structure": {"cell": {"a": 9.81}, "sites": [["Eu", "16c", 0.0725, 0.0725, 0.0725], ["Bi", "12a", 0.375, 0, 0.25]], "relaxed_in": "r²SCAN+rVV10", "starting_structure": "a calculated one from the Materials Project"}, "ground_state": {"method": "r²SCAN+rVV10", "program": "our DFT code", "energy_above_hull_meV_per_atom": 0, "magnetic_order": "antiferromagnetic", "kind_of_order_is_decided_in_this_method": false}, "notes_on_the_results": {"notes": ["Part of Eu 5d lies far down, among the s bands, which pull its lower mark down to −9.2 eV, and can pull its centre too, which comes out at −2.32 eV, so neither is given as a value.", "No value is given for the states at the Fermi level, since the states vary too steeply with energy there for an average to describe them.", "Within 1.5 eV of the Fermi level the density of states, per eV and atom and averaged over about 0.1 eV, is highest (14.41) at −0.25 eV. It stays above half of that from −0.38 to −0.12 eV. Unaveraged, it is under 0.002, as in a gap or a very light band, from about +0.49 to +0.94 eV.", "The remaining notes are on the crystal's structure and ground state.", "The magnetic order is undecided, since the lowest states are too close to rank with confidence.", "r²SCAN puts europium's filled 4f states too high, which often closes a gap. In that functional the crystal's electrons nearly fill whole bands, so the real one may well be a semiconductor.", "r²SCAN+rVV10 can choose the wrong magnetic order in a metal."]}, "run_times": {"this_property": ["Our DFT code, r²SCAN+rVV10 single point with density of states (28 atoms, 4×4×4 k-mesh, 7×7×7 k-mesh for the density of states, spin-polarised): 9.8 min on 16 vCPUs (AMD EPYC)."]}}